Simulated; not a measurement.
{"film": "amorphous SiOCN with 11% H", "guest": "Co", "method": "Plane-wave PAW DFT in our DFT code, at Γ, in fixed periodic cells with one added atom of the guest. Many starts were proposed by a learned potential, and r²SCAN found every structure here, with a cutoff of 330 eV, coarse grids and a held total spin. Energies are single points at those structures, with a free spin and the program's search for lower electronic states, in r²SCAN, r²SCAN+rVV10 and PBEsol at 570 eV, and in HSE06 and DD-PBE0 at 510 eV. (The cutoffs are smooth, and the program's warnings quote their upper ends, 10% higher.) Another method may prefer another site, spin or path than r²SCAN's. DD-PBE0 is PBE0 with 1/ε∞ of exact exchange, here 0.36. A full shell with a wide gap was tested for a magnetic state only in r²SCAN. There is no spin–orbit coupling, and no thermal or zero-point term. A cell's highest filled and lowest empty Kohn–Sham levels are given where they lie at the guest, shifted for its images, which can put them outside the gap.", "cells": "The film is modelled by 5 periodic cells, with no surface, which were chosen from 12 for a low energy and a wide gap. The learned potential PET-MAD-S 1.6 then relaxed each, with or without a brief anneal, and kept whichever of 40 or more local disturbances lowered it, and r²SCAN+rVV10 relaxed it to zero stress. This record uses 3 of them.", "check_against_measurements": "We found no measured energy of solution or charge level to check these against. Ten ions' bonds in silica, two silicate glasses and As₂Se₃ were a mean of 3.7% from those in X-ray absorption, and mostly too long, which missed our mark of 3%. The measured ions have compensating charges nearby, which these lack, and six are in a glass of another composition.", "known_errors": "Cells scatter by a median 0.14 eV, and in 10 trials another seed's first search moved the stablest energy by a mean of 0.15 eV (each about 6% of a typical one), and at worst by 0.65 eV. In cells four times as large, 9 energies at charge +1 moved by a mean of 0.02 eV (about 1%), 16 at +2 by 0.10 eV (2%), and 10 at higher charges by 0.25 eV (5%), and at worst by 0.53 eV. About a tenth of charged sites have a potential that is centred away from the guest, and can be further off. VASP's r²SCAN, at the same structures, differed from 21 energies of solution by a mean of 0.04 eV (1.5%). A search twice as hard found a site over 0.1 eV lower for 16 of 81 charges, and ended that much higher for 3. Real films have rarer and deeper sites, and other defects, than a few small cells do, and their density may differ.", "film_alone": {"atoms_in_a_cell": {"Si": 40, "O": 40, "N": 18, "C": 10, "H": 14}, "density_g_per_cm3": 2.35, "r²SCAN_permittivity_at_Γ_as_a_median_of_three_cells": {"static": 4.79, "optical": 2.75}, "gap_at_Γ_eV": {"r²SCAN": 4.75, "r²SCAN+rVV10": 4.66, "PBEsol": 4.15, "HSE06": 5.63, "DD-PBE0": 7.36}}, "definitions": "An energy of solution is that of moving one atom from its own crystal (ferromagnetic hcp Co, relaxed in each semilocal method on a dense mesh), or from the vacuum, to the lowest site found in a cell. Any electrons go to or from the middle of that method's gap. A real contact sets another Fermi level, and each eV higher adds the charge × 1 eV, so a negative energy needn't mean that the metal dissolves. A charge is the whole cell's, and needn't be the guest's oxidation state. Its images are corrected by Kumagai and Oba's scheme. Charges from −1 to +3 were tried. A learned potential relaxed over 100 starts in a cell, in its voids and its bonds, and at each charge r²SCAN relaxed the lowest few and some others. In cell 3 r²SCAN also started from low sites found there for Pt. The guest replaces no atom, so a slow reaction with the film could end lower. A charge has values only if r²SCAN leaves no loose electron, hole or spin in the film in at least half of the cells, though the film's own bonds may take up or give a pair of electrons. A level under 0 or over the gap lies in a band. Two of the film's atoms count as bonded up to 0.33 Å over their covalent radii's sum, unless both are Si, Ge, B or P and they share two or more N, O or C neighbours. A bond is listed as broken or made only if their distance also changes by over 0.5 Å, and a metal's contacts with metals, Si or Ge aren't listed.", "stablest_charge_at_mid-gap": {"r²SCAN": "0", "r²SCAN+rVV10": "0", "PBEsol": "0", "HSE06": "0", "DD-PBE0": "+1"}, "its_mean_energy_of_solution_eV": {"from_its_crystal": {"r²SCAN": 1.9, "r²SCAN+rVV10": 1.91, "PBEsol": 2.21}, "from_the_free_atom": {"r²SCAN": -2.72, "r²SCAN+rVV10": -2.98, "PBEsol": -3.61, "HSE06": -1.69, "DD-PBE0": -1.31}}, "references'_moments_μB": {"the_free_atom": 3.0, "an_atom_of_its_crystal": {"r²SCAN": 1.8, "r²SCAN+rVV10": 1.7, "PBEsol": 1.6}}, "mean_charge_levels_over_the_valence_edge_eV": {"r²SCAN": {"+2/+1": 0.7, "+1/0": 1.69, "0/−1": 3.24}, "r²SCAN+rVV10": {"+2/+1": 0.71, "+1/0": 1.73, "0/−1": 3.21}, "PBEsol": {"+2/+1": 0.3, "+1/0": 1.07, "0/−1": 3.1}, "HSE06": {"+2/+1": 1.74, "+1/0": 2.61, "0/−1": 3.9}, "DD-PBE0": {"+2/+1": 2.96, "+1/0": 3.78, "0/−1": 4.87}}, "methods_agree_on": {"the_stablest_charge": false, "the_sign_from_its_crystal": true, "the_sign_from_the_free_atom": true}, "by_charge": {"−1": {"mean_from_its_crystal_eV": {"r²SCAN": 2.77, "r²SCAN+rVV10": 2.79, "PBEsol": 3.23}, "mean_from_the_free_atom_eV": {"r²SCAN": -1.86, "r²SCAN+rVV10": -2.1, "PBEsol": -2.59, "HSE06": -0.61, "DD-PBE0": -0.02}, "r²SCAN_lowest_sites": {"cell 1": {"from_its_crystal_eV": 3.31, "charge_correction_in_that_eV": 0.31, "film's_bonds_changed": {"broken": {"N–H": 1}, "made": {"Si–H": 1}}, "neighbours_Å": "H 1.64, N 1.92, N 2.10", "guest's_Bader_charge_e": 0.61, "cell's_moment_μB": 2.0, "guest's_Hirshfeld_moment_μB": 1.88, "highest_filled_level": {"over_the_film's_valence_edge_eV": 3.01, "share_on_the_guest": 0.81}, "lowest_empty_level": {"over_the_film's_valence_edge_eV": 5.01, "share_on_the_guest": 0.78}, "atoms_within_3.6_Å_of_the_guest_xyz": "H 1.19 -0.82 -0.76; N -1.29 0.66 1.26; N 1.02 1.41 -1.17; Si 2.30 0.37 -0.31; H 0.94 2.37 -0.84; Si -2.29 1.82 0.55; Si 0.47 1.21 -2.76; O 2.51 1.47 0.96; Si -0.98 0.55 2.94; O -1.71 2.61 -0.78; O 1.05 -3.11 0.04; O -1.06 0.67 -3.08; N 3.12 -1.04 0.54; Si 2.26 -2.46 0.93; C 0.90 0.62 3.35; Si 1.90 1.90 2.38; O 1.57 -2.13 2.44"}, "cell 2": {"from_its_crystal_eV": 2.47, "charge_correction_in_that_eV": 0.34, "film's_bonds_changed": {"broken": {"Si–C": 2}}, "guest's_Bader_charge_e": -0.28, "cell's_moment_μB": 0, "highest_filled_level": {"over_the_film's_valence_edge_eV": 2.84, "share_on_the_guest": 0.6}, "lowest_empty_level": {"over_the_film's_valence_edge_eV": 4.39, "share_on_the_guest": 0.35}}}}, "0": {"mean_from_its_crystal_eV": {"r²SCAN": 1.9, "r²SCAN+rVV10": 1.91, "PBEsol": 2.21}, "mean_from_the_free_atom_eV": {"r²SCAN": -2.72, "r²SCAN+rVV10": -2.98, "PBEsol": -3.61, "HSE06": -1.69, "DD-PBE0": -1.22}, "r²SCAN_lowest_sites": {"cell 1": {"from_its_crystal_eV": 2.36, "film's_bonds_changed": {"broken": {"Si–C": 1}}, "neighbours_Å": "C 1.88, O 1.95, Si 2.14", "guest's_Bader_charge_e": 0.13, "cell's_moment_μB": 1.0, "guest's_Hirshfeld_moment_μB": 1.16, "highest_filled_level": {"over_the_film's_valence_edge_eV": 1.75, "share_on_the_guest": 0.79}, "lowest_empty_level": {"over_the_film's_valence_edge_eV": 3.89, "share_on_the_guest": 0.85}}, "cell 2": {"from_its_crystal_eV": 1.77, "film's_bonds_changed": {"broken": {"Si–C": 1}}, "neighbours_Å": "C 1.99, C 1.99, Si 2.12, N 2.16, Si 2.39, Si 2.54", "guest's_Bader_charge_e": 0.17, "cell's_moment_μB": 1.0, "guest's_Hirshfeld_moment_μB": 1.04, "highest_filled_level": {"over_the_film's_valence_edge_eV": 1.19, "share_on_the_guest": 0.71}, "lowest_empty_level": {"over_the_film's_valence_edge_eV": 3.03, "share_on_the_guest": 0.69}, "atoms_within_3.6_Å_of_the_guest_xyz": "C -0.98 -1.71 -0.25; C 0.21 1.88 0.61; Si -0.12 0.59 2.03; N -0.84 0.46 -1.93; Si -0.54 2.03 -1.14; Si -2.04 -0.67 -1.28; Si 2.15 1.36 0.11; O 1.66 -1.69 -0.99; Si 0.53 -2.70 -0.48; N -3.15 0.18 -0.20; C 2.61 0.88 -1.72; N 3.04 0.29 1.21; Si -1.86 -2.53 1.09; O 1.17 0.63 3.05; Si 2.89 -0.95 -1.74; O -0.84 -2.55 2.39"}, "cell 3": {"film's_bonds_changed": {"broken": {"Si–C": 1}}, "neighbours_Å": "C 1.90, O 2.02, Si 2.18", "guest's_Bader_charge_e": 0.38, "cell's_moment_μB": 1.0, "guest's_Hirshfeld_moment_μB": 1.21, "highest_filled_level": {"over_the_film's_valence_edge_eV": 1.93, "share_on_the_guest": 0.83}, "lowest_empty_level": {"over_the_film's_valence_edge_eV": 3.46, "share_on_the_guest": 0.45}, "atoms_within_3.6_Å_of_the_guest_xyz": "C 0.51 -0.35 1.79; O -1.62 1.18 0.24; Si 1.74 -0.87 -0.99; H -0.18 -1.18 2.03; H 1.53 -0.71 1.98; Si -2.85 0.32 -0.47; Si 0.18 1.10 2.87; N 2.24 0.41 -2.10; O 1.51 -2.20 -1.95; O 3.15 -1.03 -0.11; O -3.28 -0.75 0.66; N -2.83 -0.52 -1.94; Si -2.27 2.18 1.48; O -1.28 1.86 2.71; O 1.04 2.41 2.38"}}}, "+1": {"mean_from_its_crystal_eV": {"r²SCAN": 2.59, "r²SCAN+rVV10": 2.51, "PBEsol": 3.21}, "mean_from_the_free_atom_eV": {"r²SCAN": -2.04, "r²SCAN+rVV10": -2.38, "PBEsol": -2.61, "HSE06": -1.47, "DD-PBE0": -1.31}, "r²SCAN_lowest_sites": {"cell 1": {"from_its_crystal_eV": 2.95, "charge_correction_in_that_eV": 0.32, "film's_bonds_changed": "none", "neighbours_Å": "O 2.08, O 2.17, O 2.21, O 2.31", "guest's_Bader_charge_e": 0.82, "cell's_moment_μB": 2.0, "guest's_Hirshfeld_moment_μB": 1.92, "highest_filled_level": {"over_the_film's_valence_edge_eV": 1.87, "share_on_the_guest": 0.93}}, "cell 2": {"from_its_crystal_eV": 2.55, "charge_correction_in_that_eV": 0.3, "film's_bonds_changed": {"broken": {"Si–C": 1}}, "guest's_Bader_charge_e": 0.55, "cell's_moment_μB": 2.0, "guest's_Hirshfeld_moment_μB": 1.73, "highest_filled_level": {"over_the_film's_valence_edge_eV": -0.24, "share_on_the_guest": 0.66}, "lowest_empty_level": {"over_the_film's_valence_edge_eV": 1.79, "share_on_the_guest": 0.67}, "atoms_within_3.6_Å_of_the_guest_xyz": "C -1.26 -1.57 -0.03; N -1.12 0.61 -1.68; C 0.01 2.01 0.75; O 1.33 -1.51 -0.76; Si -0.53 0.76 2.05; Si -0.82 2.21 -0.96; Si 1.92 1.63 0.34; Si -2.34 -0.51 -1.04; Si 0.22 -2.61 -0.29; C 2.29 1.05 -1.48; N 2.72 0.47 1.42; Si 2.59 -0.78 -1.52; O 0.68 0.55 3.12; N -3.42 0.34 0.06; Si -2.15 -2.39 1.32; Si 2.06 -0.27 2.87; O 0.73 -3.36 1.06"}, "cell 3": {"charge_correction_in_that_eV": 0.33, "film's_bonds_changed": "none", "neighbours_Å": "N 2.00, N 2.01, O 2.06, Si 2.40", "guest's_Bader_charge_e": 0.75, "cell's_moment_μB": 2.0, "guest's_Hirshfeld_moment_μB": 1.92, "highest_filled_level": {"over_the_film's_valence_edge_eV": 0.5, "share_on_the_guest": 0.67}, "lowest_empty_level": {"over_the_film's_valence_edge_eV": 2.6, "share_on_the_guest": 0.81}}}}, "+2": {"mean_from_its_crystal_eV": {"r²SCAN": 4.26, "r²SCAN+rVV10": 4.14, "PBEsol": 4.99}, "mean_from_the_free_atom_eV": {"r²SCAN": -0.37, "r²SCAN+rVV10": -0.75, "PBEsol": -0.83, "HSE06": -0.4, "DD-PBE0": -0.59}, "r²SCAN_lowest_sites": {"cell 1": {"from_its_crystal_eV": 4.52, "charge_correction_in_that_eV": 1.32, "film's_bonds_changed": "none", "neighbours_Å": "O 2.05, N 2.08, O 2.12, O 2.20, N 2.27", "guest's_Bader_charge_e": 1.32, "cell's_moment_μB": 3.0, "guest's_Hirshfeld_moment_μB": 2.65, "lowest_empty_level": {"over_the_film's_valence_edge_eV": 0.05, "share_on_the_guest": 0.89}, "atoms_within_3.6_Å_of_the_guest_xyz": "O 0.38 0.86 1.83; N 0.68 -1.46 -1.32; O -1.85 0.53 -0.90; O 2.05 -0.49 0.63; N -1.52 -1.34 1.03; H 0.13 -2.31 -1.14; Si -2.68 -0.21 0.36; H -1.56 -2.23 0.52; Si 1.68 -0.23 2.23; Si 2.32 -1.65 -0.56; Si 0.28 -1.12 -3.05; Si -0.65 1.21 3.15; Si -1.23 -1.55 2.83; N -3.04 1.06 1.42; C 0.64 -1.51 3.13"}, "cell 2": {"from_its_crystal_eV": 4.16, "charge_correction_in_that_eV": 1.29, "film's_bonds_changed": "none", "neighbours_Å": "O 2.02, N 2.03, N 2.08, O 2.15", "guest's_Bader_charge_e": 1.28, "cell's_moment_μB": 3.0, "guest's_Hirshfeld_moment_μB": 2.62, "lowest_empty_level": {"over_the_film's_valence_edge_eV": -0.17, "share_on_the_guest": 0.91}, "atoms_within_3.6_Å_of_the_guest_xyz": "O 1.51 1.08 -0.79; N 0.27 -1.78 -0.94; N 0.41 -0.01 2.04; O -1.47 -1.26 0.94; H 0.18 -1.69 -1.95; Si -1.10 -2.53 -0.10; Si -0.96 -1.04 2.51; O -0.37 1.92 -2.22; Si 1.14 1.39 -2.38; Si 0.32 1.68 2.51; Si 2.02 -0.80 2.13; Si 2.44 1.76 0.42; N 1.58 -2.29 1.33; Si 1.77 -2.54 -0.37; N 1.31 2.61 1.42; O 1.18 -0.08 -3.05; O -1.21 2.20 2.40; C 3.23 0.37 1.31"}, "cell 3": {"charge_correction_in_that_eV": 1.31, "film's_bonds_changed": "none", "neighbours_Å": "O 1.94, N 2.01, N 2.03, N 2.27", "guest's_Bader_charge_e": 1.22, "cell's_moment_μB": 3.0, "guest's_Hirshfeld_moment_μB": 2.59, "lowest_empty_level": {"over_the_film's_valence_edge_eV": 0.24, "share_on_the_guest": 0.81}}}}}, "charges_with_no_value": {"+3": "In r²SCAN a hole lies in the film, or in a new bond between its anions, in most or all of the cells."}, "doubts": ["Some of these results are doubtful; see the notes after them."], "notes_on_the_results": {"doubts": ["At charge −1 in cell 2, the state in DD-PBE0 has opposite spins on different atoms, but the structure was found without spin.", "At charge −1, the cells' sites rank quite differently in PBEsol, HSE06 and DD-PBE0 than in r²SCAN, so the mean there is probably too high, and its levels unsure.", "At charge 0 in cell 3, the state in DD-PBE0 has a moment of about 3 μB, but the structure was found with 1.", "At charge 0, the cells' sites rank quite differently in PBEsol and DD-PBE0 than in r²SCAN, so the mean there is probably too high, and its levels unsure.", "At charge +1, the cells' sites rank quite differently in PBEsol and DD-PBE0 than in r²SCAN, so the mean there is probably too high, and its levels unsure."]}, "run_times": ["the guest's starting places, by geometry alone, 3 runs: 23 s each on 4 vCPUs (Intel Xeon).", "relaxations with a learned potential, and not DFT, 30 runs (123 atoms): 4 to 22 s each on one shared H100.", "relaxations at each charge, in r²SCAN at the searches' cutoff, in our DFT code, 3 runs (123 atoms): 4,930 to 8,886 s each on 16 vCPUs (Intel Xeon, Intel Xeon Platinum 8488C).", "single points in r²SCAN, then r²SCAN+rVV10, then PBEsol, with the search for lower states, in our DFT code, 15 runs (122 to 123 atoms): 45 to 905 s each on 8 vCPUs (AMD EPYC, Intel Xeon).", "single points in HSE06, then DD-PBE0, with the search for lower states, in our DFT code, 3 runs (122 atoms): 16 to 19 s each on one H200.", "relaxations of the film with the guest taken out, in r²SCAN at the searches' cutoff, in our DFT code, 3 runs (122 atoms): 278 to 1,170 s each on 4 vCPUs (AMD EPYC, Intel Xeon).", "single points in r²SCAN, with the search for lower states, in our DFT code (122 atoms): 47 s on 8 vCPUs (AMD EPYC).", "single points in HSE06, then DD-PBE0, with the search for lower states, in our DFT code, 12 runs (123 atoms): 34 to 82 s each on one H100.", "relaxations at each charge, in r²SCAN at the searches' cutoff, in our DFT code, 4 runs (123 atoms): 293 to 731 s each on 4 vCPUs (AMD EPYC 9755).", "the free atom in r²SCAN, in our DFT code (1 atoms): 367 s on 8 vCPUs (AMD EPYC).", "the free atom in r²SCAN+rVV10, in our DFT code (1 atoms): 169 s on 8 vCPUs (AMD EPYC).", "the free atom in PBEsol, in our DFT code (1 atoms): 37 s on 8 vCPUs (AMD EPYC).", "the free atom in HSE06, in our DFT code (1 atoms): 197 s on 8 vCPUs (AMD EPYC).", "the free atom in DD-PBE0, in our DFT code (1 atoms): 144 s on 8 vCPUs (AMD EPYC).", "the guest's own crystal, relaxed in r²SCAN, in our DFT code (2 atoms): 24 s on 8 vCPUs (AMD EPYC).", "the guest's own crystal, relaxed in r²SCAN+rVV10, in our DFT code (2 atoms): 17 s on 8 vCPUs (AMD EPYC).", "the guest's own crystal, relaxed in PBEsol, in our DFT code (2 atoms): 10 s on 8 vCPUs (AMD EPYC)."]}